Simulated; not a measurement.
{"formula": "Ti4NbCo3", "space_group": "Pmmm", "property": "electric field gradients and quadrupole couplings", "method": {"name": "r²SCAN", "program": "dft", "known_error": "In our tests on 74 crystals, none a known magnet or with a U, 83 quadrupole couplings lay typically 10% from the measured ones, but small ones can be far off, and in four salts with nearly degenerate d orbitals Fe's Mössbauer splittings were mostly 1.6 to 3 times too large."}, "notes": ["The gradients are for atoms at rest. Vzz is the tensor's principal value of largest size. A coupling is the size of eQVzz/h, for the isotope's tabulated quadrupole moment Q (Stone, IAEA, INDC(NDS)-0833, 2021). A site's number counts its element's sites in the structure's order.", "The gradients are those of the magnetic state, whose order, uneven filling of the orbitals or slight distortion can give a site a gradient or an asymmetry that the structure's symmetry forbids. Where it makes a site's atoms differ, the largest is given. An NQR line leaves out the hyperfine field of that order, which would split it.", "The remaining notes are on the crystal's structure and ground state.", "r²SCAN puts the magnetic metals Cr, Fe and Co too low in energy beside many of their compounds, so one that has been made can seem unstable, most of all where that element is among its competing phases.", "r²SCAN can give a metal moments that are too large, or that the real one lacks, and can choose the wrong order."], "caution": "Some of these results are doubtful; see the notes after them.", "structure": {"cell": {"a": 3.022, "b": 4.308, "c": 8.757}, "sites": [["Ti", "1a", 0, 0, 0], ["Ti", "1c", 0, 0, 0.5], ["Ti", "2r", 0, 0.5, 0.2643], ["Nb", "1f", 0.5, 0.5, 0], ["Co", "1h", 0.5, 0.5, 0.5], ["Co", "2s", 0.5, 0, 0.2615]], "relaxed_in": "r²SCAN", "starting_structure": "a calculated one from the Alexandria database"}, "values": {"sites": {"Ti1": {"Vzz_1e21_V_per_m2": 1.7, "asymmetry": 0.79, "isotope": "49Ti", "quadrupole_coupling_size_MHz": 10.1, "highest_NQR_line_MHz": 2.02}, "Ti2": {"Vzz_1e21_V_per_m2": 0.79, "asymmetry": 0.14, "isotope": "49Ti", "quadrupole_coupling_size_MHz": 4.73, "highest_NQR_line_MHz": 1.01}, "Ti3": {"Vzz_1e21_V_per_m2": -0.51, "asymmetry": 0.85, "isotope": "49Ti", "quadrupole_coupling_size_MHz": 3.03, "highest_NQR_line_MHz": 0.598}, "Nb": {"Vzz_1e21_V_per_m2": 4.76, "asymmetry": 0.61, "Vzz_axis": "along b", "isotope": "93Nb", "quadrupole_coupling_size_MHz": 36.9, "highest_NQR_line_MHz": 5.95}, "Co1": {"Vzz_1e21_V_per_m2": -0.86, "asymmetry": 0.68, "isotope": "59Co", "quadrupole_coupling_size_MHz": 8.74, "highest_NQR_line_MHz": 1.78}, "Co2": {"Vzz_1e21_V_per_m2": 2.11, "asymmetry": 0.28, "isotope": "59Co", "quadrupole_coupling_size_MHz": 21.5, "highest_NQR_line_MHz": 4.57}}}, "ground_state": {"method": "r²SCAN", "program": "dft", "energy_above_hull_meV_per_atom": 84, "magnetic_order": "ferromagnetic"}, "notes_on_the_results": {"notes": ["By Löwdin's projections, Nb's d orbitals hold 4.79 electrons, and dxy + dx²−y² − (dxz + dyz)/2 − dz² is −0.11, with z along the axis of Vzz. These counts move charge from anions to cations, so they compare only between sites with like neighbours, and to about 0.03 electron. A positive imbalance makes Vzz more positive, but uneven p orbitals, which aren't counted, often outweigh it.", "At Ti1, Ti2, Ti3, Co1 and Co2, a coarser mesh of k-points may change the gradient by up to a quarter, or by 0.04 × 10²¹ V/m² where it is small.", "Where the asymmetry is near 1, Vzz's sign and axis say little."]}, "run_times": {"this_property": ["r²SCAN single point with electric field gradients, 2 runs (8 atoms, spin-polarised): 78 s (1,650 k-points) and 2.3 min (3,458 k-points) on 16 vCPUs (AMD EPYC).", "r²SCAN single point (8 atoms, 792 k-points, spin-polarised): 41 s on 16 vCPUs (AMD EPYC).", "Together these used 69 vCPU-minutes."]}}